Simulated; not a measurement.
{"formula": "AgGaSeS", "space_group": "I2_12_12_1", "property": "point defect", "of": {"defect": "Se vacancy"}, "method": {"name": "r²SCAN supercell at one k-point, searched from several starting structures in PBEsol, corrected for its size, and set against HSE06's band edges", "program": "VASP 6.6.1, with our DFT code for the band edges and the permittivity, and pydefect 0.10.1 for the correction", "known_error": "Seven anion vacancies' levels were 0.6 eV from measured ones on average; formation energies were 0.5 eV off for Schottky and Frenkel pairs, nearly all in halides, and a like calculation of neutral oxygen vacancies was 0.8 eV off."}, "notes": ["The remaining notes are on the crystal's structure and ground state.", "r²SCAN puts Cu's and Ag's filled d levels too high, so such a compound's gap is typically 0.6 to 1.1 eV too narrow, and can close."], "caution": "Some of these results are doubtful; see the notes after them.", "values": {"host_band_gap_eV": 1.86, "stable_charges": [2, 0, -1, -2], "transition_levels": [{"charges": "+2/0", "above_valence_band_eV": 0.63, "below_conduction_band_eV": 1.23}, {"charges": "0/-1", "above_valence_band_eV": 1.44, "below_conduction_band_eV": 0.42}, {"charges": "-1/-2", "above_valence_band_eV": 1.82, "below_conduction_band_eV": 0.05}], "formation_energy_with_fermi_level_at_valence_band_top_eV": {"+2": 0.43, "+1": 1.81, "0": 1.69, "-1": 3.13, "-2": 4.95}, "formation_energy_with_fermi_level_in_mid_gap_eV": 1.69, "growth_for_these_energies": {"favours_the_defect": "most", "chemical_potentials_from_elements_at_0_K_eV": {"Se": -0.78}, "in_equilibrium_with": ["elemental Ag", "solid AgGaSe₂ from the Materials Project", "solid GaSe from the Materials Project"]}, "opposite_growth": {"chemical_potentials_from_elements_at_0_K_eV": {"Se": 0.0}, "in_equilibrium_with": ["elemental Se"], "adds_to_formation_energy_eV": 0.78}, "unpaired_electrons": {"+2": 0, "0": 0, "-1": 1, "-2": 0}, "capture_of_a_carrier": {"charge_before": -1, "captures": "hole", "zero_phonon_line_eV": 1.44, "relaxation_energy_eV": 0.25, "mean_phonon_energy_meV": 25, "huang_rhys_factor": null, "classical_barrier_to_nonradiative_capture_eV": 1.45, "emission_peak_if_radiative_eV": 1.2, "emission_width_at_300_K_eV": 0.28}}, "structure": {"cell": {"a": 5.767, "b": 5.989, "c": 10.694}, "sites": [["Ag", "4c", 0, 0.25, 0.1056], ["Ga", "4c", 0, 0.25, 0.6229], ["Se", "4a", 0.2736, 0, 0.25], ["S", "4b", 0.25, 0.5467, 0]], "relaxed_in": "r²SCAN", "starting_structure": "a calculated one from the Open Quantum Materials Database"}, "ground_state": {"method": "r²SCAN", "program": "our DFT code", "energy_above_hull_meV_per_atom": 4, "magnetic_order": "none"}, "notes_on_the_results": {"notes": ["Charges from +2 to −2 were calculated, in a supercell of 48 atoms whose images lie 10.8 Å apart. There, at one mean-value k-point, away from Γ, VASP relaxed 13 defect structures with PBEsol, and then, with r²SCAN, the best at each charge that the defect held. A relaxation stops, often at its first step in the second functional, once it is predicted to gain under 4 meV more in the first or 8 meV in the second, and that gain is counted. One that runs out of steps may have up to 50 meV left. The size correction (after Kumagai and Oba) uses a static permittivity taken as 9.8 to 10.1 by axis. In our DFT code's perturbation theory with r²SCAN a polar vibration is too near zero in frequency to fix the permittivity, and that vibration is taken as real and very soft.", "Aligned by the mean electrostatic potential, HSE06's valence-band top lies 0.43 eV below r²SCAN's, and its conduction-band bottom 0.21 eV above r²SCAN's, whose gap is 1.22 eV with the supercell's settings. Unless it is said below, a deep level stays put while those edges move, so its depth changes by that edge's shift.", "The level (+2/0) takes more than one electron at once (negative U), and there the charge +1 lies 0.75 eV higher.", "At a charge of +2, its 2 nearest Ga (at first 2.41 Å away) move about 0.75 Å outwards, and its 2 nearest Ag (at first 2.67 Å away) move by 0.4 to 0.6 Å outwards. At a charge of 0, one Ag atom nearby moves 1.6 Å towards the site, and then has 2 Ga at 2.64 Å, 1 S at 2.84 Å and 1 Ag at 3.15 Å. At a charge of −1, with one unpaired electron and 58% of the atoms' spin on two Ga, two S and one Ag, one Ag atom nearby moves 1.5 Å towards the site, and then has 2 Ga at 2.68 to 2.90 Å, 2 Ag at 2.76 to 3.19 Å and 2 S at 2.79 to 2.88 Å, while one other Ag atom moves 1.1 Å towards the site. At a charge of −2, one Ag atom nearby moves 1.5 Å towards the site, and then has 2 Ga at 2.59 to 2.93 Å, 2 S at 2.77 to 2.97 Å and 2 Ag at 2.81 to 3.22 Å, while one other Ag atom moves 1.1 Å towards the site.", "These energies put the crystal 4 meV per atom above its competing phases of other formulas, which is within the functional's error, so it is taken as level with them, which narrows the chemical potentials' range or fixes them.", "At a charge of −1 the defect can capture a hole from the valence-band top, which frees 1.44 eV. The atoms then move, by 19.2 amu^½ Å in mass-weighted distance, and give 0.25 eV to phonons, so the emission peaks at 1.20 eV. Of that relaxation, 0.07 eV is the correction for the cell's size, mostly for the ions' polarisation beyond it. The motion and its forces are only those within the cell. By the forces that set off that motion, the phonons' mean energy is 25 meV, and so the Huang–Rhys factor is 10. That makes the band 0.18 eV wide at half its height in the cold, and 0.28 eV at 300 K. The two states' parabolas cross 1.4 eV up, which is the classical barrier to capture without light. Any error in HSE06's gap passes into these energies. Stiff modes rule the phonons' mean energy, and far softer ones the atoms' motion, so that Huang–Rhys factor can't be trusted. In our tests in GaN, this method's emission peaks were 0.15 to 0.9 eV too low.", "That near the conduction-band bottom, and at so high a charge, (−1/−2) may not lie in the gap at all, given the error of the correction for the cell's size.", "These further numbers aren't settled. At a charge of +1 the search for a trapped electron found one that is bound by 0.52 eV, but only 23% of it lies on its leading atom. The distortion that traps the electron costs 0.45 eV, so that its light would peak at 0.89 eV.", "The level (−1/−2) lies inside r²SCAN's own conduction band, and would leave the gap if it moved with that edge to HSE06's. Only the nearest neighbours are listed, so longer bonds may be left out.", "The remaining notes are on the crystal's structure and ground state.", "An estimate puts this formula's other structure higher. It rests on a stored DFT result in our DFT code's r²SCAN+rVV10, shifted by a fit to the scale of our DFT code's r²SCAN. Only the shift depends on a structure that a learned potential relaxed."]}, "run_times": {"this_property": ["Our DFT code, r²SCAN single point (8 atoms, 72 k-points): 7 s on 4 vCPUs (AMD EPYC).", "Our DFT code, HSE06 single point with band energies (8 atoms, 75 k-points, bands at 3 k-points): 74 s on 16 vCPUs (AMD EPYC).", "Our DFT code, r²SCAN single point with band energies (8 atoms, 5×5×5 k-mesh, bands at 4 k-points): 13 s on 4 vCPUs (AMD EPYC).", "Our DFT code, r²SCAN DFPT Γ-point phonons, permittivity and Born charges with their ground state (8 atoms, 128 k-points, 432-point k-mesh for the density and further k-points of its own for the field's response): 1.7 min on 16 vCPUs (AMD EPYC).", "pydefect, finite-size charge corrections, 18 runs: 2 to 3 s each on 4 vCPUs, summing to 38 s.", "Its runs, timed or not, include those on the perfect crystal, and any on an element, but not those behind its hull of competing phases."]}}